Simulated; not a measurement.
{"formula": "YHfCo2", "space_group": "P4/mmm", "property": "magnetocrystalline anisotropy and orbital moments", "method": {"name": "r²SCAN with spin–orbit coupling, in the projected form, by second variation, summed by tetrahedra", "program": "dft", "known_error": "On 20 ferromagnetic metals in our tests, given their measured structures and orders, it had the measured easy direction for 16 and the anisotropy constant within a factor of two for 10, but another order can reverse its sign. r²SCAN has no unique form for spins that can tilt. On 60 random magnets with small cells, in the DFT code but with smearing, older PAW data and coarser k-meshes, the spin–orbit part in its multicollinear form, which we trust less, differed from the projected form's by a median of 21%, and had the other sign for 6. In the projected form, second variation came within 10% of self-consistent runs for 56 of the 58 of those that had both."}, "notes": ["With so heavy an element, second variation can be a third off a self-consistent result.", "The anisotropy is for 0 K, and includes the dipolar energy. We haven't tested the orbital moments against measurements.", "The remaining notes are on the crystal's structure and ground state.", "r²SCAN puts the magnetic metals Cr, Fe and Co too low in energy beside many of their compounds, so one that has been made can seem unstable, most of all where that element is among its competing phases.", "r²SCAN can give a metal moments that are too large, or that the real one lacks, and can choose the wrong order."], "caution": "The crystal's structure or ground state is in some doubt; see the notes after the results.", "values": {"anisotropy_constant_MJ_per_m3": -0.38, "anisotropy_energy_meV_per_magnetic_atom": -0.082, "easy_plane_at_right_angles_to": "c", "direction_is_clear_of_the_k_point_error": true, "field_that_turns_it_out_of_the_plane_T": 4.2, "spin_magnetisation_T": 0.23, "orbital_moments_μB": {"spins along c": {"Y": -0.003, "Hf": -0.028, "Co": 0.052}, "spins along a": {"Y": -0.013, "Hf": -0.022, "Co": 0.054}}}, "structure": {"cell": {"a": 3.246, "c": 6.622}, "sites": [["Y", "1a", 0, 0, 0], ["Hf", "1b", 0, 0, 0.5], ["Co", "2h", 0.5, 0.5, 0.2799]], "relaxed_in": "r²SCAN", "starting_structure": "a calculated one from the Alexandria database"}, "ground_state": {"method": "r²SCAN", "program": "dft", "energy_above_hull_meV_per_atom": 11, "magnetic_order": "ferromagnetic", "kind_of_order_is_decided_in_this_method": false}, "notes_on_the_results": {"notes": ["Spin–orbit coupling is added to the collinear state by second variation. In r²SCAN the spin moments within atomic spheres are Y −0.22, Hf −0.27, Co 1.32 μB.", "The spins lie in the plane at right angles to c. Along c they cost 0.082 meV per magnetic atom more, so K = −0.379 MJ/m³, to within about 0.097 from the k-points and how they are summed.", "In meV per magnetic atom, the energy along a less that along c is made of −0.067 from spin–orbit coupling in second variation with smearing, −0.016 from removing the smearing and +0.000 from the dipolar fields between the atoms (without a sample's shape). Half the change in each element's spin–orbit energy is Y −0.045, Hf −0.003, Co +0.008. That splits what two elements cause together equally between them, and would add up to the first part if second order were exact. Here the shares add up to −0.040, which is far from it, so they are at best a rough guide to which element causes the anisotropy.", "Orbital moments are means over a site's atoms, projected on orthogonalised (Löwdin) atomic orbitals, in second variation, and positive where parallel to the atom's spin.", "As a magnet it has no easy axis, and so no magnetic hardness.", "The dipolar part is summed over the spin density of the run without spin–orbit coupling. It leaves out each atom's field on itself, taking an atom to be all the points that lie nearest to it. With touching spheres as the atoms, it would be +0.001 meV per magnetic atom, in place of +0.000.", "In its projected form, r²SCAN sees the spin density only along the direction that is being tested, so a tilt of the spins away from that direction has no exchange field.", "The finest k-mesh has 13,824 points. The directions' energies are summed on it by tetrahedra, which have no smearing but converge more slowly with the k-mesh. The density, the spin and orbital moments and the elements' shares have a Gaussian smearing of 0.1 eV. The PAW data and the cutoff, of 561 eV, are the defaults of the DFT code.", "The remaining notes are on the crystal's structure and ground state.", "The magnetic order is undecided, since the lowest states are too close to rank with confidence."]}, "run_times": {"this_property": ["r²SCAN single point (4 atoms, 512 k-points, spin-polarised): 28 s on 4 vCPUs (Intel Xeon).", "NumPy and SciPy, dipolar sum over the spin density: 3 s on 4 vCPUs (Intel Xeon).", "r²SCAN single point with force-theorem magnetic anisotropy, continued from the converged state, 2 runs (4 atoms, 512 k-points, spin-polarised): 2.9 min (4,096-point k-mesh for the non-self-consistent bands) and 5.2 min (13,824-point k-mesh for the non-self-consistent bands) on 4 vCPUs (Intel Xeon).", "Together these used 34 vCPU-minutes."]}}